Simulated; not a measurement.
{"formula": "SmBiNi2O6", "space_group": "R3", "property": "magnetic ground state among collinear orders", "method": {"name": "r²SCAN+U (U = 2.4 eV on Ni)", "program": "our DFT code", "known_error": "On oxides and halides with a U in our tests, it told rightly whether a magnet has a net moment or is an antiferromagnet in 158 of 184, missed measured ordered moments by 0.3 μB on average, and gave an order to 10 of 11 that really have none. Its competing phases and elements may have used any of our builds. Put on one zero, their energies agreed within 0.13 meV per atom in nine of ten, but about one magnetic run in fifty ended in another state."}, "notes": ["The moments are spins alone, and a site's is that within a sphere whose radius is about 0.4 of its atom's shortest bond.", "A label such as Ni1 counts that element's sites, in the structure's order.", "The values with spin–orbit coupling rest on a further run, with no atom moved and the spins started along c. All the others leave it out. That run, and the one without it on the same k-points, are VASP's in r²SCAN+U, since our DFT code can't add it with our PAW files that hold 4f electrons in the core. VASP's hold them there too.", "Sm is calculated as trivalent, with its 4f electrons held in the core, so their moment and levels are left out. Its PAW file is pslibrary's, regenerated with an added f projector that was set by agreement with VASP.", "Sm's empty 4f level may really lie below the conduction band, and narrow the gap.", "In our tests on oxides of divalent Mn or Ni, the gap in r²SCAN with a U was mostly too narrow, by up to 1.8 eV.", "The ground state's values with spin–orbit coupling are our DFT code's without it, plus the changes that VASP finds in r²SCAN+U, since our DFT code can't add it with our PAW files that hold 4f electrons in the core."], "caution": "Some of these results are doubtful; see the notes after them.", "structure": {"cell": {"a": 5.418, "c": 14.286}, "sites": [["Sm", "3a", 0, 0, 0], ["Bi", "3a", 0, 0, 0.4833], ["Ni", "3a", 0, 0, 0.2778], ["Ni", "3a", 0, 0, 0.7819], ["O", "9b", 0.0145, 0.3678, 0.5401], ["O", "9b", 0.0231, 0.6123, 0.0452]], "relaxed_in": "r²SCAN+U (U = 2.4 eV on Ni)", "starting_structure": "a calculated one from the Alexandria database"}, "values": {"magnetic_order_without_4f_moments": "ferrimagnetic", "kind_of_order_is_decided_in_this_method": true, "net_moment_without_4f_moments_μB_per_formula_unit": 0.0, "site_moments_without_4f_moments_μB": {"Ni1": 1.67, "Ni2": -1.66}, "with_spin_orbit": {"sizes_of_spin_moments_without_4f_moments_μB": {"Ni": 1.68}}, "without_it_on_the_same_k_points": {"sizes_of_spin_moments_without_4f_moments_μB": {"Ni": 1.68}}, "list_of_orders": [{"order": "the ground state's order (spins opposed in all of the Ni1–Ni2 pairs at 3.90 Å and all at 3.98 Å)", "energy_meV_per_magnetic_atom": -47}, {"order": "spins opposed in none of the Ni1–Ni2 pairs at 3.90 Å and all at 3.98 Å", "energy_meV_per_magnetic_atom": -33}, {"order": "spins opposed in 2/3 of the Ni1–Ni2 pairs at 3.90 Å and 2/3 at 3.98 Å", "energy_meV_per_magnetic_atom": -32}, {"order": "spins opposed in 1/3 of the Ni1–Ni2 pairs at 3.90 Å and 2/3 at 3.98 Å", "energy_meV_per_magnetic_atom": -27}, {"order": "parallel spins", "energy_meV_per_magnetic_atom": 0}]}, "ground_state": {"method": "r²SCAN+U", "program": "our DFT code", "energy_above_hull_meV_per_atom": 41}, "notes_on_the_results": {"notes": ["By their coarse meshes of k-points, the list's energies can be several meV off.", "Its opposed Ni moments are equal, as in an antiferromagnet, and it counts as ferrimagnetic only because no symmetry relates their sites. Spins are opposed in all of the Ni1–Ni2 pairs at 3.90 Å and in all at 3.97 Å. The pairs that O bridges at over 140° are Ni–O–Ni at 3.97 Å (147°), all opposed.", "This is the lowest state found from nine collinear starts. The list's distances and energies, per Ni, are from rougher runs with fewer k-points, on the structure relaxed from parallel spins. With the two compared states relaxed and with the full k-points, this state lies 52 meV per Ni below parallel spins. The list leaves out further states, from −22 up."]}}